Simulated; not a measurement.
{"formula": "CrIrO4", "space_group": "P2/c", "property": "magnetic ground state among collinear orders", "method": {"name": "r²SCAN+U (U = 1 eV on Cr)", "program": "The DFT code, and the DFT code for spin–orbit coupling, in r²SCAN's locally collinear form", "known_error": "On oxides and halides with a U in our tests, it told rightly whether a magnet has a net moment or is an antiferromagnet in 158 of 184, missed measured ordered moments by 0.3 μB on average, and gave an order to 10 of 11 that really have none. Its competing phases and elements may have used any of our builds. Put on one zero, their energies agreed within 0.13 meV per atom in nine of ten, but about one magnetic run in fifty ended in another state."}, "notes": ["The moments are spins alone, and a site's is that within a sphere whose radius is about 0.4 of its atom's shortest bond. That holds only a third to three quarters of a 4d or 5d ion's spin.", "A label such as O1 counts that element's sites, in the structure's order.", "The values with spin–orbit coupling rest on a further run, with no atom moved and the spins started along c. All the others leave it out.", "The polarisation is averaged over about 0.1 eV.", "Moments that are too large can reverse the polarisation's sign, as they do in iron.", "The magnetic orders were compared without spin–orbit coupling, which is strong on Ir, and can change which is lowest."], "caution": "Some of these results are doubtful; see the notes after them.", "structure": {"cell": {"a": 4.32, "b": 5.537, "c": 5.065, "beta": 90.78}, "sites": [["Cr", "2e", 0, 0.1392, 0.25], ["Ir", "2f", 0.5, 0.6472, 0.25], ["O", "4g", 0.2328, 0.1138, 0.581], ["O", "4g", 0.2626, 0.382, 0.0807]], "relaxed_in": "r²SCAN+U (U = 1 eV on Cr)", "starting_structure": "a calculated one from the Open Quantum Materials Database"}, "values": {"magnetic_order": "ferrimagnetic", "kind_of_order_is_decided_in_this_method": true, "net_moment_μB_per_formula_unit": 1.03, "magnetisation_T": 0.2, "site_moments_μB": {"Cr": 2.19, "Ir": -0.59, "O1": -0.2, "O2": -0.18}, "spin_polarisation_at_fermi_level_percent": 84, "with_spin_orbit": {"sizes_of_spin_moments_μB": {"Cr": 2.19, "Ir": 0.51, "O": 0.16}, "net_spin_moment_μB_per_formula_unit": 1.27}, "without_it_on_the_same_k_points": {"sizes_of_spin_moments_μB": {"Cr": 2.19, "Ir": 0.61, "O": 0.19}, "net_spin_moment_μB_per_formula_unit": 1.02}, "list_of_orders": [{"order": "parallel spins on Cr with Ir opposed", "energy_meV_per_magnetic_atom": 0}, {"order": "spins opposed in none of the Cr–Cr pairs at 2.96 Å, none at 4.32 Å, all at 4.73 Å and all at 5.54 Å (0.4 μB on Ir)", "energy_meV_per_magnetic_atom": 34}, {"order": "spins opposed in none of the Cr–Cr pairs at 2.96 Å, all at 4.32 Å, all at 4.73 Å and all at 5.54 Å (0.1 μB on Ir)", "energy_meV_per_magnetic_atom": 44}, {"order": "spins opposed in none of the Cr–Cr pairs at 2.96 Å, all at 4.32 Å, all at 4.73 Å and all at 5.54 Å (no moment on Ir)", "energy_meV_per_magnetic_atom": 44}, {"order": "spins opposed in all of the Cr–Cr pairs at 2.96 Å, none at 4.32 Å, none at 4.73 Å and all at 5.54 Å", "energy_meV_per_magnetic_atom": 75}]}, "ground_state": {"method": "r²SCAN+U", "program": "The DFT code, and the DFT code for spin–orbit coupling, in r²SCAN's locally collinear form", "energy_above_hull_meV_per_atom": 63}, "notes_on_the_results": {"notes": ["By their coarse meshes of k-points, the list's energies can be several meV off.", "The crystal's relaxation began in space group P-1 with 12 atoms in the primitive cell, and ended within 0.03 Å of the higher symmetry of space group P2/c.", "The crystal lies 63 meV per atom above another structure of this formula, one from the Materials Project in space group Cmmm.", "Spins are parallel out to 3.01 Å, and opposed in all of the Cr–Ir pairs at 3.48 Å and in all at 3.51 Å.", "This is the lowest state found from 25 collinear starts. The list's distances and energies, per Cr or Ir atom, are from rougher runs with fewer k-points, on the structure relaxed from parallel spins. With the two compared states relaxed and with the full k-points, the best other state whose large spins aren't parallel (spins opposed in none of the pairs at 2.96 Å, all at 4.32 Å, all at 4.73 Å and all at 5.54 Å) lies 29 meV per Cr or Ir atom higher. The list leaves out further states, from +65 up.", "The electrons with a U may settle in several states, and this is the lowest that a search found in this cell.", "It isn't a half-metal: the minority spin has a gap of 2.06 eV, but the Fermi level lies 0.11 eV below it.", "The crystal comes out as a metal with its U, which suits insulators: a U favours moments, and an order of charges or orbitals that would open a gap can be missed.", "That build's U acts on slightly different orbitals, and its runs started from the ground state's moments, but not from its filling of the orbitals. The spins' common axis was held where it started, and another may be lower in energy. Of the runs with and without the coupling, the DFT code warned, as it usually does for a metal with a U, that a state with another order of spins, orbitals or charges may be lower and have a gap.", "With spin–orbit coupling, Ir's spin density can point many ways within each atom, and r²SCAN has no unique form for that. The run with it takes the locally collinear form, which follows the spin's direction at each point. The gap and Ir's spin can depend strongly on that choice, and on the code. The projected form, which is the DFT code's default and takes only the spin along one axis, tends to give narrower gaps, and the multicollinear form wider ones. None is known to be the most accurate.", "The integral of the spin density's size, whatever its direction, is 4.11 μB per formula unit with the coupling and 4.35 without it."]}}